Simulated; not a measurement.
{"formula": "Mg2AuZn6", "space_group": "C2/m", "property": "optical response and colour of a metal", "method": {"name": "r²SCAN", "program": "dft", "known_error": "In our tests on 21 metals, its reflectance near 633 nm missed the measured one by 4 percentage points in the median, but by 19 to 28 in copper, TiN and AuAl₂, and in an earlier test by 38 in VN."}, "notes": ["The spectrum is that of independent particles, without local fields or spin–orbit coupling. The free electrons' damping isn't calculated, but taken as 0.1 eV. The transitions between bands are smeared by 0.1 eV, and their lifetimes, which would smooth peaks and dips, are left out.", "A reflectance is a flat surface's at normal incidence, and the colour is that of its mirror reflection in daylight. They and ε are means over polarisations. The film is free-standing and has that mean ε, and the sunlight is AM1.5G. The sphere is far smaller than the wavelength, and a value for a range is a mean over photon energy. The dip is the lowest clear local minimum from 390 to 750 nm, and its place is only rough.", "The lowest plasmon is taken as the first energy at which ε₁ rises through zero with an ε₂ under 2, or under 5 if that zero is sharp. The strongest peak of energy loss can lie far higher. Over 8 eV ε₁ often grazes zero, so the plasmon can be many eV wide, and another zero could have counted. Its energy hasn't been tested against measurement."], "caution": "The crystal's structure or ground state is in some doubt; see the notes after the results.", "structure": {"cell": {"a": 8.209, "b": 5.108, "c": 7.04, "beta": 99.17}, "sites": [["Mg", "4i", 0.3237, 0, 0.9214], ["Au", "2a", 0, 0, 0], ["Zn", "4i", 0.2455, 0, 0.4816], ["Zn", "8j", 0.0384, 0.2541, 0.6898]], "relaxed_in": "r²SCAN", "starting_structure": "a calculated one from the Alexandria database"}, "values": {"unscreened_plasma_energy_of_free_electrons_eV": 6.23, "least_unscreened_plasma_energy_over_polarisations_eV": 5.77, "polarisation_of_plasmon_and_onset": "in the direction in which the crystal conducts best", "lowest_plasmon_eV": 11.55, "interband_onset_eV": null, "reflectance_percent": {"450 nm": 72, "550 nm": 68, "633 nm": 70, "650 nm": 70}, "permittivity_at_633_nm": {"ε1": -15, "ε2": 29}, "dip_in_reflectance": {"wavelength_nm": 520, "reflectance_percent": 66}, "interband_ε2": {"0.5 eV": 95, "0.75 eV": 77, "1 eV": 47, "1.25 eV": 37, "1.5 eV": 32, "2 eV": 28, "3 eV": 15, "5 eV": 2.3}, "plasmonic_quality_−ε1/ε2_at_633_nm": 0.5, "colour_CIELAB": {"L*": 86, "a*": 3, "b*": -2, "C*": 4}, "sunlight_absorbed_by_an_opaque_piece_percent": 27, "daylight_through_a_10_nm_film_percent": 15, "width_of_hyperbolic_range_eV": 0.0, "absorption_of_a_small_sphere_in_water_um2_per_um3": {"400 to 700 nm": 9.1, "700 to 1350 nm": 3.2}, "mean_interband_ε2_from_800_to_2500_nm": 56}, "ground_state": {"method": "r²SCAN", "program": "dft", "energy_above_hull_meV_per_atom": 30, "magnetic_order": "none"}, "notes_on_the_results": {"notes": ["The free electrons' plasma energy is 6.23 eV (6.8 nearly perpendicular to the ab plane, 6.1 along b and 5.8 at 9° from a). The plasmon is given for light polarised in the direction in which the crystal conducts best. With the transitions between bands, the lowest plasmon lies at 11.55 eV, where that polarisation's ε₁ rises through zero and ε₂, with the free electrons' part, is 0.91.", "For light polarised in the direction in which the crystal conducts best, the ε₂ of the transitions between bands is already over 1 at 0.3 eV, the lowest energy that is looked at, so no onset is given. A clear window, in which it stays under 1 just above the plasmon, is looked for only where the plasmon lies under 5 eV.", "At 633 nm, depending on the polarisation, the reflectance runs from 68 to 73%, a contrast of 6 points by the unrounded values.", "The absorption of a small sphere of it in water has no strong, clear peak between 0.5 and 5 eV, but rises to 135 μm² per μm³ by 5 eV. The sphere's plasmon needs ε₁ near −3.5 and a small ε₂.", "The remaining notes are on the crystal's structure and ground state.", "The crystal's relaxation moved far from the starting structure."]}, "run_times": {"this_property": ["r²SCAN single point with independent-particle optics (9 atoms, 405 k-points, 101 bands, k·p interpolation between the k-points): 2.0 min on 4 vCPUs (AMD EPYC)."]}}